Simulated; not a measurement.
{"formula": "CuFeS2", "space_group": "I-42d", "property": "a magnetic insulator's quasiparticle gap, and each spin's band edges", "method": {"name": "spin-polarised G₀W₀, starting from the crystal as relaxed in r²SCAN", "program": "VASP 6.6.1; our DFT code", "settings": {"start": "HSE06"}, "as_run": ["G₀W₀ from HSE06, by VASP, on its structure and magnetic order from r²SCAN, with the screening's full dependence on frequency and without spin–orbit coupling or phonons.", "The shifts are those of like states in self-consistent r²SCAN+U, at the edges' k-points and others near them in energy. That run has a U of 4 eV, starts from the collinear filling of the d orbitals, and tries no other."], "by_quantity": ["band gap, least direct gap: G₀W₀ from HSE06", "band gap: G₀W₀ from HSE06 with spin–orbit coupling"], "spin_orbit_shift_from": {"band gap": "r²SCAN+U"}, "in_general": "One step of many-body perturbation theory corrects each spin's band edges, in the ground state's magnetic order. Multiplets and phonons are left out, as is spin–orbit coupling unless named. Against 15 magnets' measured, mostly optical gaps, G₀W₀ from r²SCAN missed by 0.35 eV on average. From HSE06 it was near for Mn²⁺, and otherwise 0.8–1.8 eV too wide. In one more, nearly gapless in r²SCAN, both were far too narrow. VASP calculates every self-energy. Our own scripts extrapolate its results in mesh and basis, carry the basis's effect from state to state by a fit, interpolate between k-points, and add spin–orbit shifts from r²SCAN+U, or else PBEsol+U.", "caveats": ["In tests on several magnets, a second GW code with other pseudopotentials gave gaps up to 0.6 eV wider or narrower, which the stated numerical error doesn't cover."]}, "structure": {"cell": {"a": 5.262, "c": 10.398}, "sites": [["Cu", "4a", 0, 0, 0], ["Fe", "4b", 0, 0, 0.5], ["S", "8d", 0.2548, 0.25, 0.125]], "relaxed_in": "r²SCAN", "starting_structure": "a measured one from the Crystallography Open Database"}, "values": {"band_gap_by_G₀W₀_from_HSE06_in_eV": 1.24, "least_direct_gap_within_one_spin_by_G₀W₀_from_HSE06_in_eV": 1.44, "splitting_of_the_conduction_edge_between_the_spins_by_G₀W₀_from_HSE06_in_eV": 0, "splitting_of_the_valence_edge_between_the_spins_by_G₀W₀_from_HSE06_in_eV": 0, "edges_in_opposite_spins_by_G₀W₀_from_HSE06": false, "band_gap_of_the_HSE06_run_from_which_G₀W₀_starts_in_eV": 1.56, "margin_from_the_conduction_edge_up_to_the_lowest_empty_d_level_by_G₀W₀_from_HSE06_in_eV": 0, "band_gap_by_G₀W₀_from_HSE06_with_spin–orbit_coupling_in_eV": 1.22, "splitting_of_the_conduction_edge_between_the_spins_by_G₀W₀_from_HSE06_with_spin–orbit_coupling_in_eV": 0, "margin_from_the_conduction_edge_up_to_the_lowest_empty_d_level_by_G₀W₀_from_HSE06_with_spin–orbit_coupling_in_eV": 0}, "notes_on_the_results": {"notes": ["G₀W₀ from HSE06, by VASP, on its structure and magnetic order from r²SCAN, with the screening's full dependence on frequency and without spin–orbit coupling or phonons.", "Band gap by G₀W₀: 1.24 eV, indirect, from the zone-boundary point k = (0.5, 0.5, 0) to the zone-boundary point k = (0, 0, 1). The least direct gap is 1.44 eV, at the zone-boundary point k = (0.5, 0.5, 0). Here k is in the reciprocal axes of the conventional cell.", "By their charge within the atoms' spheres, the states at the top are 34% Cu d and 34% S p, and those at the bottom 72% Fe d. In these runs HSE06's own gap is 1.56 eV. The electrons' permittivity ε∞, in the RPA on HSE06's orbitals, is 8.5 on the finest mesh. The quasiparticles' weights Z are 0.72 at the top and 0.65 at the bottom.", "Convergence: meshes of 8 and 16 k-points, with the screening and the empty bands cut off at 100 eV, put the two edge states 1.60 eV apart. Extrapolating the mesh changes that by 0.00 eV, and extrapolating the basis by −0.37 eV. These steps are numerical, and only their sum is G₀W₀'s gap. The basis's effect was found by G₀W₀ from r²SCAN+U on a coarse mesh, with cutoffs of up to 380 eV, and carried to these states by a fit on their orbitals. The gap's numerical error is about ±0.12 eV, mostly from the basis.", "With spin–orbit coupling and the spins along c, the gap is 1.22 eV. The shifts are those of like states in self-consistent r²SCAN+U, at the edges' k-points and others near them in energy. That run has a U of 4 eV, starts from the collinear filling of the d orbitals, and tries no other."], "on_the_method": {"caveats": ["The gap's numerical error is about ±0.12 eV, mostly from the basis."], "uncertainty_of_the_calculation": {"band gap": "0.12 eV"}}}, "run_times": {"this_calculation": ["Our DFT code, r²SCAN single point with band energies (8 atoms, 245 k-points, bands at 1 k-point, spin-polarised): 63 s on 4 vCPUs (Intel Xeon)."]}}